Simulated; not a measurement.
{"formula": "Ca2MgTcO6", "space_group": "P2_1/c", "property": "magnetic ground state among collinear orders", "method": {"name": "r²SCAN", "program": "dft", "known_error": "On oxides and halides that come out as metals without a U in our tests, it told rightly whether a magnet has a net moment or is an antiferromagnet in 25 of 44, and gave moments to 32 of 38 that have no magnetic order. Its competing phases and elements may have used any of our builds. Put on one zero, their energies agreed within 0.13 meV per atom in nine of ten, but about one magnetic run in fifty ended in another state."}, "notes": ["The moments are spins alone, and a site's is that within a sphere whose radius is about 0.4 of its atom's shortest bond. That holds only a third to three quarters of a 4d or 5d ion's spin.", "A label such as O1 counts that element's sites, in the structure's order.", "The polarisation is averaged over about 0.1 eV.", "Without a U, r²SCAN can turn an insulating oxide or halide with moments into a metal.", "r²SCAN can give a metal moments that are too large, or that the real one lacks, and can choose the wrong order."], "caution": "Some of these results are doubtful; see the notes after them.", "values": {"magnetic_order": "ferromagnetic", "kind_of_order_is_decided_in_this_method": true, "net_moment_μB_per_formula_unit": 1.0, "magnetisation_T": 0.1, "site_moments_μB": {"Tc": 0.55, "O1": 0.04, "O3": 0.04}, "spin_polarisation_at_fermi_level_percent": 100, "whole_band_gap_of_the_insulating_spin_eV": 2.14, "list_of_orders": [{"order": "parallel spins", "energy_meV_per_magnetic_atom": 0}, {"order": "spins opposed in half of the Tc–Tc pairs at 5.37 Å, 1/4 at 5.43 Å and half at 5.51 Å", "energy_meV_per_magnetic_atom": 9.7}, {"order": "spins opposed in none of the Tc–Tc pairs at 5.37 Å, half at 5.43 Å and none at 5.51 Å", "energy_meV_per_magnetic_atom": 11.6}, {"order": "spins opposed in all of the Tc–Tc pairs at 5.37 Å, all at 5.43 Å and none at 5.51 Å", "energy_meV_per_magnetic_atom": 12.5}]}, "structure": {"cell": {"a": 5.366, "b": 5.513, "c": 9.353, "beta": 124.62}, "sites": [["Ca", "4e", 0.235, 0.0539, 0.746], ["Mg", "2a", 0, 0, 0], ["Tc", "2d", 0.5, 0, 0.5], ["O", "4e", 0.1657, 0.1953, 0.4568], ["O", "4e", 0.2688, 0.7178, 0.4552], ["O", "4e", 0.3425, 0.024, 0.2572]], "relaxed_in": "r²SCAN", "starting_structure": "a calculated one from the Alexandria database"}, "ground_state": {"method": "r²SCAN", "program": "dft", "energy_above_hull_meV_per_atom": 0}, "notes_on_the_results": {"notes": ["By their coarse meshes of k-points, the list's energies can be several meV off.", "This is the lowest state found from ten collinear starts. The list's distances and energies, per Tc, are from rougher runs with fewer k-points, on the structure relaxed from parallel spins. With the two compared states relaxed and with the full k-points, the best other state of short period (spins opposed in all of the pairs at 5.37 Å, all at 5.43 Å and none at 5.51 Å) lies 11.7 meV per Tc higher. An order that turns over less often, as with two layers up and two down, or unevenly, as with one spin in four, lies closer to parallel spins, at +8.9 meV per Tc with the full k-points, but isn't counted as the best other state. At least one more order whose period is longer than the shortest in its direction lies closer too, and isn't counted either. The list leaves out further states, from +12.8 up.", "It is a half-metal, with its gap in the minority spin."]}}